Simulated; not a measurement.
{"formula": "Ba2Ca2Ga3", "space_group": "C2/m", "property": "electric field gradients and quadrupole couplings", "method": {"name": "r²SCAN", "program": "dft", "known_error": "These runs use the DFT code's usual PAW data, as the ground state did."}, "notes": ["The gradients are for atoms at rest. Vzz is the tensor's principal value of largest size. A coupling is the size of eQVzz/h, for the isotope's tabulated quadrupole moment Q (Stone, IAEA, INDC(NDS)-0833, 2021). A site's number counts its element's sites in the structure's order."], "caution": "Some of these results are doubtful; see the notes after them.", "structure": {"cell": {"a": 15.381, "b": 3.982, "c": 8.136, "beta": 107.52}, "sites": [["Ba", "4i", 0.314, 0, 0.7471], ["Ca", "4i", 0.4359, 0, 0.2446], ["Ga", "2a", 0, 0, 0], ["Ga", "4i", 0.0805, 0, 0.4707]], "relaxed_in": "r²SCAN", "starting_structure": "a calculated one from the Alexandria database"}, "values": {"sites": {"Ba": {"Vzz_1e21_V_per_m2": 8.78, "asymmetry": 0.66, "isotope": "137Ba", "quadrupole_coupling_size_MHz": 50.1, "highest_NQR_line_MHz": 26.8}, "Ca": {"Vzz_1e21_V_per_m2": 2.95, "asymmetry": 0.04, "isotope": "43Ca", "quadrupole_coupling_size_MHz": 2.91, "highest_NQR_line_MHz": 0.623}, "Ga1": {"Vzz_1e21_V_per_m2": -4.9, "asymmetry": 0.78, "Vzz_axis": "along a", "isotope": "69Ga", "quadrupole_coupling_size_MHz": 20.3, "highest_NQR_line_MHz": 11.1}, "Ga2": {"Vzz_1e21_V_per_m2": -6.58, "asymmetry": 0.84, "Vzz_axis": "towards a neighbouring Ga", "isotope": "69Ga", "quadrupole_coupling_size_MHz": 27.2, "highest_NQR_line_MHz": 15.1}}}, "ground_state": {"method": "r²SCAN", "program": "dft", "energy_above_hull_meV_per_atom": 103, "magnetic_order": "ferromagnetic", "kind_of_order_is_decided_in_this_method": false}, "notes_on_the_results": {"notes": ["By Löwdin's projections in the DFT code, Ga1's p orbital along the axis of Vzz holds 0.93 electrons, and the two across it 0.70 each on average; Ga2's p orbital along the axis of Vzz holds 0.83 electrons, and the two across it 0.77 each on average. These counts move charge from anions to cations, so they compare only between sites with like neighbours, and to about 0.03 electron. In our tests such counts followed large changes of a gradient, but not always those of about 10%.", "At Ba and Ca, a coarser mesh of k-points may change the gradient by up to a quarter, or by 0.04 × 10²¹ V/m² where it is small.", "Where the asymmetry is near 1, Vzz's sign and axis say little.", "The remaining notes are on the crystal's structure and ground state.", "The magnetic order is undecided, since no order with opposed spins was tried. DFT often gives a metal weak moments that the real one lacks, so this one's may not be real."]}, "run_times": {"this_property": ["r²SCAN single point with electric field gradients (7 atoms, 1,800 k-points, spin-polarised): 2.2 min on 16 vCPUs (Intel Xeon).", "r²SCAN single point with electric field gradients on a coarser k-mesh as a check (7 atoms, 864 k-points, spin-polarised): 68 s on 16 vCPUs (Intel Xeon).", "r²SCAN single point, 2 runs (7 atoms, 432 k-points, spin-polarised): 38 s to 2.0 min each on 16 vCPUs (Intel Xeon).", "Together these used 95 vCPU-minutes."]}}